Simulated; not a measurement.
{"formula": "MgGe2O5", "space_group": "P-1", "property": "point defect", "of": {"defect": "Dy on Mg's site"}, "method": {"name": "r²SCAN supercell at one k-point, searched from several starting structures in PBEsol, corrected for its size, and set against HSE06's band edges, with the 4f electrons of Dy held in the core, as many as Dy³⁺ has", "program": "VASP 6.6.1, with our DFT code for the band edges and the permittivity, and pydefect 0.10.1 for the correction", "known_error": "This sort of defect wasn't checked systematically, but donors' levels deeper than 0.1 eV were 0.4 eV from measured ones on average, and anion vacancies' 0.6 eV; any level at which the 4f shell of Dy gains or loses an electron is missing, and so is any charge that needs one; formation energies were 0.5 eV off for Schottky and Frenkel pairs, nearly all in halides, and a like calculation of neutral oxygen vacancies was 0.8 eV off."}, "notes": ["Charges from +1 to −1 were calculated, in a supercell of 80 atoms whose images lie 9.6 Å apart. There, at one mean-value k-point, away from Γ, VASP relaxed eleven defect structures with PBEsol, and then, with r²SCAN, the best at each charge that the defect held. A relaxation stops, often at its first step in the second functional, once it is predicted to gain under 4 meV more in the first or 8 meV in the second, and that gain is counted. One that runs out of steps may have up to 50 meV left. The size correction (after Kumagai and Oba) uses a static permittivity of 10.5 to 12.9 by axis.", "The remaining notes are on the crystal's structure and ground state.", "The gap in r²SCAN is typically 20 to 30% too narrow, by our tests."], "caution": "Some of these results are doubtful; see the notes after them.", "values": {"host_band_gap_eV": 4.66, "stable_charges": [1, 0], "further_charges_may_be_stable": true, "transition_levels": [{"charges": "+1/0", "above_valence_band_eV": null, "below_conduction_band_eV": null}], "formation_energy_with_fermi_level_at_valence_band_top_eV": {"+1": -2.49, "0": null, "-1": 7.08}, "formation_energy_with_fermi_level_in_mid_gap_eV": -0.16, "growth_for_these_energies": {"favours_the_defect": "most", "chemical_potentials_from_elements_at_0_K_eV": {"Dy": -6.26, "Mg": -3.58}, "in_equilibrium_with": ["the phases into which the crystal would decompose, in its place", "elemental Ge", "solid GeO₂ from the Materials Project", "solid MgGeO₃ from the Materials Project", "solid Dy₂Ge₂O₇ from the Materials Project"]}, "unpaired_electrons_outside_4f_shells": {"+1": 0, "0": 1}}, "structure": {"cell": {"a": 5.081, "b": 5.491, "c": 6.727, "alpha": 105.87, "beta": 97.64, "gamma": 111.55}, "sites": [["Mg", "2i", 0.3628, 0.7321, 0.2604], ["Ge", "1a", 0, 0, 0], ["Ge", "1b", 0, 0, 0.5], ["Ge", "2i", 0.3083, 0.678, 0.7593], ["O", "2i", 0.0087, 0.356, 0.1507], ["O", "2i", 0.1215, 0.9542, 0.2504], ["O", "2i", 0.2847, 0.8559, 0.5776], ["O", "2i", 0.3122, 0.359, 0.6218], ["O", "2i", 0.408, 0.1965, 0.0045]], "relaxed_in": "r²SCAN", "starting_structure": "a guess, made by putting other elements into another crystal's structure, and relaxing or resizing it with learned potentials"}, "ground_state": {"method": "r²SCAN", "program": "our DFT code", "energy_above_hull_meV_per_atom": 33, "magnetic_order": "none"}, "notes_on_the_results": {"notes": ["Aligned by the mean electrostatic potential, HSE06's valence-band top lies 0.89 eV below r²SCAN's, and its conduction-band bottom 0.30 eV above r²SCAN's, whose gap is 3.48 eV with the supercell's settings. Unless it is said below, a deep level stays put while those edges move, so its depth changes by that edge's shift.", "It isn't known whether the defect can turn negative.", "At a charge of +1, it has 7 O at 2.12 to 2.57 Å, where Mg had 6 O at 2.02 to 2.30 Å, and lies 0.3 Å off the site. At a charge of 0 the defect has the localised electron. 36% of its orbital is on one Ge, with 31% in all on four O nearby. The Ge's 6 bonds to O, of 1.86 to 1.98 Å, lengthen by between 0.02 and 0.38 Å. Another bond of 2.38 Å, between one Ge and one O, shortens by 0.42 Å.", "At a charge of −1 it or the atoms near it can rearrange, but the best such structure that was found misses being stable by 0.31 eV where it comes nearest: it has 6 O at 2.16 to 2.35 Å, where Mg had 6 O at 2.02 to 2.30 Å, and lies 0.3 Å off the site.", "These energies put the crystal 33 meV per atom above its competing phases of other formulas, so it is taken as level with them, which narrows the chemical potentials' range or fixes them.", "The 4f electrons of Dy are held in the core, so any band edge, level or trapping that they would bring is left out. At a charge of −1 the extra electrons spread widely from each of the search's usual starting structures that settled in PBEsol, whose conduction band lies too low. So four distorted starting structures were relaxed again at a k-point where that band lies 0.69 eV higher. The lowest structure that kept those electrons localised was relaxed in r²SCAN at the usual k-point, and kept them there too.", "These further numbers aren't settled. The distortion that traps the electron costs 1.55 eV, so that its light would peak at 3.05 eV.", "At a charge of 0 the electron is loosely trapped. In our tests such ones came out up to 1.1 eV deeper than in HSE06, so that charge's energy and levels aren't settled.", "These numbers aren't settled, and are only for information. With the Fermi level at the valence-band top, the formation energy came out at 2.11 eV at a charge of 0. A localised carrier's energy is from an orbital of the distorted cell without it, and moves with its band edge from r²SCAN to HSE06. Counted from the valence-band top, the runs put the level (+1/0) at 4.60 eV.", "O₂ is taken as no richer than at 1000 K and 1 bar, and all else is at 0 K. With the Fermi level less than 2.49 eV above the valence-band top its energy is below zero, so it would form until it had pushed the Fermi level back.", "Only the nearest neighbours are listed, so longer bonds may be left out. HSE06 often makes so wide a gap too narrow, by a few tenths of an eV or, in the widest, by over 2 eV, so levels may lie further from one edge or both than is given, and one just inside the true gap may be missed. The edges' error also passes into the formation energies of charged states, and of those with a shallow or localised carrier.", "The remaining notes are on the crystal's structure and ground state.", "Learned potentials relaxed some other structures of this formula and put them higher, and DFT didn't calculate them, so one may still be lower."]}, "run_times": {"this_property": ["Our DFT code, r²SCAN single point (16 atoms, 60 k-points): 7 s on 4 vCPUs (AMD EPYC).", "Our DFT code, HSE06 single point with band energies (16 atoms, 48 k-points, bands at 1 k-point): 63 s on 16 vCPUs (AMD EPYC).", "Our DFT code, r²SCAN single point with band energies (16 atoms, 120 k-points, bands at 4 k-points): 7 s on 16 vCPUs (AMD EPYC).", "Our DFT code, r²SCAN DFPT Γ-point phonons, permittivity and Born charges with their ground state (16 atoms, 60 k-points, further k-points of its own for the field's response): 37 s on 16 vCPUs (AMD EPYC).", "pydefect, finite-size charge corrections, 16 runs: 2 to 4 s each on 4 vCPUs (AMD EPYC), summing to 43 s.", "Its runs, timed or not, include those on the perfect crystal, and any on an element, but not those behind its hull of competing phases."]}}